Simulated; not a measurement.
{"material": "amorphous Al₀.₅Dy₀.₅O₁.₀₉N₀.₂₇ on 4H-SiC", "family": "amorphous insulators on GaN and silicon carbide", "design": {"channel": "4H-SiC", "host": "Al", "guest": "Dy", "share": 0.5, "nitrogen": 0.2}, "what": "one periodic stack of amorphous Al₀.₅Dy₀.₅O₁.₀₉N₀.₂₇ and 4H-SiC(0001), with two interfaces", "formula": "Al22Dy22C120H24N14O57Si120", "method": "Quenched from the melt with the learned potential PET-MAD, and partly relaxed in r²SCAN (our DFT code) with the channel's inner planes held. The barriers use this stack's line-up, HSE06 edges for the channel, and dielectric-dependent PBE0 edges for the vibrating glass. The channel is two mirrored halves, whose backs are capped with hydrogen and face each other across a gap.", "check_against_measurements": {"summary": "Barriers for holes were compared with 18 photoemission values from three groups, mostly of simple oxides on GaN. A change of insulator within one group's values was 0.63 eV off, against 1.03 eV for predicting no change, but among the metal oxides alone it was hardly better than predicting no change. Barriers for electrons failed the same check (1.6 eV off, no better than no change), and oxynitrides, the interface's own dipole and the other properties are unchecked.", "properties": {"barrier for holes": {"bar": "missed, with an error in a change of 0.63 eV, where 0.5 was allowed and predicting no change gives 1.03", "least_change_taken_as_resolved": "0.65 eV"}}, "failed": {"barrier for electrons": "an error in a change of 1.63 eV, against a bar of 0.50 and 1.60 for predicting no change"}}, "known_limit": "Against 12 measured cases on GaN and SiC, ten of this method's conduction edges were within about 0.8 eV, as often high as low. MgO's was about 3 eV too low, and that of an oxide of Al and Ti 1.5 eV too high. So a change in the barrier for electrons between insulators was no better than predicting none. Where our DFT code holds a lanthanide's 4f shell in the core, it uses pslibrary's PAW files with an added f projector. That projector was set by agreement with VASP, so a repeat in VASP isn't wholly independent.", "caveats": ["The learned potential treated Dy as Y. DFT has Dy with its 4f shell in the core, so the edges leave out any 4f levels.", "By our own rule, a cell is partly crystallised if its cations' strongest Bragg peak is over half a perfect crystal's. Glassy ones have 0.15 to 0.4 of it, and some lie between.", "The hybrid's gaps of these glasses can miss those of real films by about 2 eV either way. Silica's is 9.9 eV against a measured 8.9 (Afanas'ev and Stesmans, 2000), and MgO's barriers on GaN are 2.3 eV for holes and 0.1 for electrons, against a measured 1.2 and 2.8 (Supardan and colleagues, 2019)."], "against_photoemission": "This very pair wasn't compared. In the check's Al₂O₃ on 4H-SiC, the insulator's conduction edge over the channel's valence edge is 0.82 eV below one group's measured value, and the barrier for holes is 0.71 eV above one group's measured value. In the check's Al₂Hf₂O₇ on 4H-SiC, the insulator's conduction edge over the channel's valence edge is 0.24 eV below one group's measured value, and the barrier for holes is 1.01 eV above one group's measured value. Nitrogen moves the valence edge, and this design may miss by another amount.", "quench_ps": 13.8, "partly_crystallised": false, "strongest_bragg_peak_of_the_cations": 0.293, "barriers_ev": {"electrons": 0.375, "holes": 1.35}, "r2scan_gap_at_one_k_point_ev": 1.556, "largest_force_left_ev_angstrom": 0.037, "structure_from_learned_potential": {"lattice_angstrom": [[9.228, 5.328, 0.0], [-9.228, 5.328, 0.0], [0.0, 0.0, 45.121]], "sites_fractional": [["Si", 0.0056, 0.503, 0.6063], ["Si", 0.1673, 0.8337, 0.6036], ["Si", 0.9972, 0.0001, 0.6063], ["Si", 0.1668, 0.334, 0.6063], ["Si", 0.3317, 0.6685, 0.6057], ["Si", 0.3278, 0.1665, 0.605], ["Si", 0.4966, 0.502, 0.6092], ["Si", 0.6659, 0.8347, 0.6093], ["Si", 0.4943, 0.0026, 0.6083], ["Si", 0.6757, 0.3395, 0.6121], ["Si", 0.8332, 0.6688, 0.6069], ["Si", 0.8337, 0.1665, 0.6088], ["C", 0.1669, 0.6666, 0.5917], ["C", 0.3329, 0.0031, 0.5916], ["C", 0.1631, 0.1674, 0.5919], ["C", 0.333, 0.5008, 0.5932], ["C", 0.4994, 0.8374, 0.5942], ["C", 0.5034, 0.3364, 0.5966], ["C", 0.6642, 0.6662, 0.5942], ["C", 0.8307, 0.9999, 0.5937], ["C", 0.6662, 0.1694, 0.596], ["C", 0.8358, 0.502, 0.5944], ["C", 0.9988, 0.8347, 0.5929], ["C", 0.9996, 0.3335, 0.5933], ["Si", 0.1665, 0.666, 0.5505], ["Si", 0.3339, 0.0008, 0.5506], ["Si", 0.1655, 0.1666, 0.5508], ["Si", 0.3336, 0.5, 0.5514], ["Si", 0.5006, 0.8347, 0.552], ["Si", 0.5019, 0.3346, 0.5526], ["Si", 0.6656, 0.6663, 0.5521], ["Si", 0.8324, 0.0, 0.5519], ["Si", 0.6666, 0.1674, 0.5527], ["Si", 0.833, 0.4995, 0.552], ["Si", 0.9992, 0.8336, 0.5511], ["Si", 0.9997, 0.333, 0.5515], ["C", 0.1667, 0.5, 0.5377], ["C", 0.3333, 0.8333, 0.5377], ["C", 0.1667, 1.0, 0.5377], ["C", 0.3333, 0.3333, 0.5377], ["C", 0.5, 0.6667, 0.5377], ["C", 0.5, 0.1667, 0.5377], ["C", 0.6667, 0.5, 0.5377], ["C", 0.8333, 0.8333, 0.5377], ["C", 0.6667, 1.0, 0.5377], ["C", 0.8333, 0.3333, 0.5377], ["C", 0.0, 0.6667, 0.5377], ["C", 0.0, 0.1667, 0.5377], ["Si", 0.1667, 0.5, 0.4957], ["Si", 0.3333, 0.8333, 0.4957], ["Si", 0.1667, 1.0, 0.4957], ["Si", 0.3333, 0.3333, 0.4957], ["Si", 0.5, 0.6667, 0.4957], ["Si", 0.5, 0.1667, 0.4957], ["Si", 0.6667, 0.5, 0.4957], ["Si", 0.8333, 0.8333, 0.4957], ["Si", 0.6667, 1.0, 0.4957], ["Si", 0.8333, 0.3333, 0.4957], ["Si", 0.0, 0.6667, 0.4957], ["Si", 0.0, 0.1667, 0.4957], ["C", 0.1667, 0.6667, 0.4818], ["C", 0.3333, 0.0, 0.4818], ["C", 0.1667, 0.1667, 0.4818], ["C", 0.3333, 0.5, 0.4818], ["C", 0.5, 0.8333, 0.4818], ["C", 0.5, 0.3333, 0.4818], ["C", 0.6667, 0.6667, 0.4818], ["C", 0.8333, 0.0, 0.4818], ["C", 0.6667, 0.1667, 0.4818], ["C", 0.8333, 0.5, 0.4818], ["C", 0.0, 0.8333, 0.4818], ["C", 0.0, 0.3333, 0.4818], ["Si", 0.1667, 0.6667, 0.4399], ["Si", 0.3333, 0.0, 0.4399], ["Si", 0.1667, 0.1667, 0.4399], ["Si", 0.3333, 0.5, 0.4399], ["Si", 0.5, 0.8333, 0.4399], ["Si", 0.5, 0.3333, 0.4399], ["Si", 0.6667, 0.6667, 0.4399], ["Si", 0.8333, 0.0, 0.4399], ["Si", 0.6667, 0.1667, 0.4399], ["Si", 0.8333, 0.5, 0.4399], ["Si", 0.0, 0.8333, 0.4399], ["Si", 0.0, 0.3333, 0.4399], ["C", 1.0, 0.5, 0.4261], ["C", 0.1667, 0.8333, 0.4261], ["C", 0.0, 0.0, 0.4261], ["C", 0.1667, 0.3333, 0.4261], ["C", 0.3333, 0.6667, 0.4261], ["C", 0.3333, 0.1667, 0.4261], ["C", 0.5, 0.5, 0.4261], ["C", 0.6667, 0.8333, 0.4261], ["C", 0.5, 1.0, 0.4261], ["C", 0.6667, 0.3333, 0.4261], ["C", 0.8333, 0.6667, 0.4261], ["C", 0.8333, 0.1667, 0.4261], ["Si", 1.0, 0.5, 0.3841], ["Si", 0.1667, 0.8333, 0.3841], ["Si", 0.0, 0.0, 0.3841], ["Si", 0.1667, 0.3333, 0.3841], ["Si", 0.3333, 0.6667, 0.3841], ["Si", 0.3333, 0.1667, 0.3841], ["Si", 0.5, 0.5, 0.3841], ["Si", 0.6667, 0.8333, 0.3841], ["Si", 0.5, 1.0, 0.3841], ["Si", 0.6667, 0.3333, 0.3841], ["Si", 0.8333, 0.6667, 0.3841], ["Si", 0.8333, 0.1667, 0.3841], ["C", 0.1667, 0.6667, 0.3702], ["C", 0.3333, 0.0, 0.3702], ["C", 0.1667, 0.1667, 0.3702], ["C", 0.3333, 0.5, 0.3702], ["C", 0.5, 0.8333, 0.3702], ["C", 0.5, 0.3333, 0.3702], ["C", 0.6667, 0.6667, 0.3702], ["C", 0.8333, 0.0, 0.3702], ["C", 0.6667, 0.1667, 0.3702], ["C", 0.8333, 0.5, 0.3702], ["C", 0.0, 0.8333, 0.3702], ["C", 0.0, 0.3333, 0.3702], ["H", 0.1667, 0.6667, 0.3465], ["H", 0.3333, 0.0, 0.3465], ["H", 0.1667, 0.1667, 0.3465], ["H", 0.3333, 0.5, 0.3465], ["H", 0.5, 0.8333, 0.3465], ["H", 0.5, 0.3333, 0.3465], ["H", 0.6667, 0.6667, 0.3465], ["H", 0.8333, 0.0, 0.3465], ["H", 0.6667, 0.1667, 0.3465], ["H", 0.8333, 0.5, 0.3465], ["H", 0.0, 0.8333, 0.3465], ["H", 0.0, 0.3333, 0.3465], ["Si", 0.0026, 0.4991, 0.9974], ["Si", 0.1691, 0.8373, 0.999], ["Si", 0.9986, 0.9981, 0.9985], ["Si", 0.1695, 0.3326, 0.9997], ["Si", 0.3346, 0.6703, 0.0005], ["Si", 0.3289, 0.1655, 0.9996], ["Si", 0.5006, 0.5103, 0.002], ["Si", 0.6742, 0.8389, 0.9969], ["Si", 0.4995, 0.001, 0.0014], ["Si", 0.6597, 0.3372, 0.9972], ["Si", 0.837, 0.6651, 0.0006], ["Si", 0.8354, 0.1716, 0.9968], ["C", 0.1665, 0.6693, 0.0133], ["C", 0.3323, 0.0023, 0.0148], ["C", 0.1636, 0.1642, 0.0141], ["C", 0.3304, 0.5028, 0.0151], ["C", 0.505, 0.8342, 0.0141], ["C", 0.4953, 0.3359, 0.0139], ["C", 0.6732, 0.672, 0.0144], ["C", 0.8359, 0.0055, 0.0128], ["C", 0.6676, 0.1715, 0.0124], ["C", 0.8336, 0.4975, 0.013], ["C", 0.002, 0.8339, 0.0137], ["C", 0.0017, 0.3339, 0.0131], ["Si", 0.1661, 0.6669, 0.0552], ["Si", 0.3334, 0.0003, 0.0559], ["Si", 0.1657, 0.1659, 0.0555], ["Si", 0.3322, 0.5004, 0.0561], ["Si", 0.5015, 0.834, 0.0555], ["Si", 0.4993, 0.3334, 0.0554], ["Si", 0.6683, 0.6682, 0.0556], ["Si", 0.8338, 0.0014, 0.0547], ["Si", 0.6669, 0.1675, 0.0548], ["Si", 0.8332, 0.499, 0.055], ["Si", 0.0007, 0.8336, 0.0554], ["Si", 1.0, 0.333, 0.0549], ["C", 0.1667, 0.5, 0.0696], ["C", 0.3333, 0.8333, 0.0696], ["C", 0.1667, 1.0, 0.0696], ["C", 0.3333, 0.3333, 0.0696], ["C", 0.5, 0.6667, 0.0696], ["C", 0.5, 0.1667, 0.0696], ["C", 0.6667, 0.5, 0.0696], ["C", 0.8333, 0.8333, 0.0696], ["C", 0.6667, 1.0, 0.0696], ["C", 0.8333, 0.3333, 0.0696], ["C", 0.0, 0.6667, 0.0696], ["C", 0.0, 0.1667, 0.0696], ["Si", 0.1667, 0.5, 0.1116], ["Si", 0.3333, 0.8333, 0.1116], ["Si", 0.1667, 1.0, 0.1116], ["Si", 0.3333, 0.3333, 0.1116], ["Si", 0.5, 0.6667, 0.1116], ["Si", 0.5, 0.1667, 0.1116], ["Si", 0.6667, 0.5, 0.1116], ["Si", 0.8333, 0.8333, 0.1116], ["Si", 0.6667, 1.0, 0.1116], ["Si", 0.8333, 0.3333, 0.1116], ["Si", 0.0, 0.6667, 0.1116], ["Si", 0.0, 0.1667, 0.1116], ["C", 0.1667, 0.6667, 0.1256], ["C", 0.3333, 0.0, 0.1256], ["C", 0.1667, 0.1667, 0.1256], ["C", 0.3333, 0.5, 0.1256], ["C", 0.5, 0.8333, 0.1256], ["C", 0.5, 0.3333, 0.1256], ["C", 0.6667, 0.6667, 0.1256], ["C", 0.8333, 0.0, 0.1256], ["C", 0.6667, 0.1667, 0.1256], ["C", 0.8333, 0.5, 0.1256], ["C", 0.0, 0.8333, 0.1256], ["C", 0.0, 0.3333, 0.1256], ["Si", 0.1667, 0.6667, 0.1674], ["Si", 0.3333, 0.0, 0.1674], ["Si", 0.1667, 0.1667, 0.1674], ["Si", 0.3333, 0.5, 0.1674], ["Si", 0.5, 0.8333, 0.1674], ["Si", 0.5, 0.3333, 0.1674], ["Si", 0.6667, 0.6667, 0.1674], ["Si", 0.8333, 0.0, 0.1674], ["Si", 0.6667, 0.1667, 0.1674], ["Si", 0.8333, 0.5, 0.1674], ["Si", 0.0, 0.8333, 0.1674], ["Si", 0.0, 0.3333, 0.1674], ["C", 1.0, 0.5, 0.1812], ["C", 0.1667, 0.8333, 0.1812], ["C", 0.0, 0.0, 0.1812], ["C", 0.1667, 0.3333, 0.1812], ["C", 0.3333, 0.6667, 0.1812], ["C", 0.3333, 0.1667, 0.1812], ["C", 0.5, 0.5, 0.1812], ["C", 0.6667, 0.8333, 0.1812], ["C", 0.5, 1.0, 0.1812], ["C", 0.6667, 0.3333, 0.1812], ["C", 0.8333, 0.6667, 0.1812], ["C", 0.8333, 0.1667, 0.1812], ["Si", 1.0, 0.5, 0.2232], ["Si", 0.1667, 0.8333, 0.2232], ["Si", 0.0, 0.0, 0.2232], ["Si", 0.1667, 0.3333, 0.2232], ["Si", 0.3333, 0.6667, 0.2232], ["Si", 0.3333, 0.1667, 0.2232], ["Si", 0.5, 0.5, 0.2232], ["Si", 0.6667, 0.8333, 0.2232], ["Si", 0.5, 1.0, 0.2232], ["Si", 0.6667, 0.3333, 0.2232], ["Si", 0.8333, 0.6667, 0.2232], ["Si", 0.8333, 0.1667, 0.2232], ["C", 0.1667, 0.6667, 0.2372], ["C", 0.3333, 0.0, 0.2372], ["C", 0.1667, 0.1667, 0.2372], ["C", 0.3333, 0.5, 0.2372], ["C", 0.5, 0.8333, 0.2372], ["C", 0.5, 0.3333, 0.2372], ["C", 0.6667, 0.6667, 0.2372], ["C", 0.8333, 0.0, 0.2372], ["C", 0.6667, 0.1667, 0.2372], ["C", 0.8333, 0.5, 0.2372], ["C", 0.0, 0.8333, 0.2372], ["C", 0.0, 0.3333, 0.2372], ["H", 0.1667, 0.6667, 0.2609], ["H", 0.3333, 0.0, 0.2609], ["H", 0.1667, 0.1667, 0.2609], ["H", 0.3333, 0.5, 0.2609], ["H", 0.5, 0.8333, 0.2609], ["H", 0.5, 0.3333, 0.2609], ["H", 0.6667, 0.6667, 0.2609], ["H", 0.8333, 0.0, 0.2609], ["H", 0.6667, 0.1667, 0.2609], ["H", 0.8333, 0.5, 0.2609], ["H", 0.0, 0.8333, 0.2609], ["H", 0.0, 0.3333, 0.2609], ["O", 0.8449, 0.2164, 0.8967], ["O", 0.6531, 0.0211, 0.831], ["O", 0.1771, 0.0997, 0.7607], ["O", 0.4918, 0.5372, 0.9676], ["O", 0.3744, 0.1871, 0.9054], ["Al", 0.5753, 0.856, 0.7173], ["O", 0.1815, 0.7079, 0.7291], ["O", 0.0233, 0.5069, 0.6433], ["N", 0.7838, 0.2075, 0.7608], ["O", 0.3274, 0.4876, 0.9139], ["O", 0.3964, 0.1446, 0.6895], ["Dy", 0.9274, 0.1423, 0.7345], ["Dy", 0.8916, 0.1348, 0.8122], ["Al", 0.2951, 0.0032, 0.6602], ["N", 0.4831, 0.9382, 0.9223], ["Al", 0.8862, 0.3528, 0.6621], ["Al", 0.6384, 0.1843, 0.8335], ["O", 0.1652, 0.3185, 0.6431], ["O", 0.0114, 0.4941, 0.9619], ["N", 0.658, 0.8207, 0.6467], ["Dy", 0.5895, 0.5013, 0.8176], ["N", 0.6404, 0.3443, 0.9601], ["O", 0.7606, 0.9486, 0.7081], ["Al", 0.4328, 0.2539, 0.8698], ["N", 0.3616, 0.7633, 0.8495], ["Dy", 0.9878, 0.8198, 0.8513], ["Dy", 0.3469, 0.7464, 0.7606], ["N", 0.8806, 0.5203, 0.753], ["O", 0.4494, 0.1561, 0.7624], ["Al", 0.5934, 0.1385, 0.7496], ["O", 0.3727, 0.3678, 0.7271], ["O", 0.553, 0.2736, 0.8162], ["N", 0.6909, 0.8415, 0.9599], ["O", 0.7704, 0.6235, 0.8516], ["O", 0.3438, 0.6995, 0.9643], ["Al", 0.3717, 0.8769, 0.9547], ["O", 0.9475, 0.0265, 0.8485], ["O", 0.9122, 0.8719, 0.9092], ["O", 0.4423, 0.7099, 0.6953], ["N", 0.8516, 0.1794, 0.647], ["O", 0.991, 0.0046, 0.6433], ["Dy", 0.909, 0.4311, 0.8716], ["Al", 0.1223, 0.1836, 0.8597], ["Al", 0.0156, 0.9313, 0.7726], ["O", 0.8375, 0.6743, 0.6434], ["O", 0.3054, 0.8708, 0.7934], ["Al", 0.2084, 0.4039, 0.8023], ["O", 0.184, 0.8355, 0.639], ["O", 0.5895, 0.7374, 0.8128], ["O", 0.5596, 0.7687, 0.7517], ["N", 0.7135, 0.3597, 0.6518], ["O", 0.1075, 0.5139, 0.8918], ["O", 0.8555, 0.948, 0.7756], ["Al", 0.2548, 0.2937, 0.7578], ["O", 0.1849, 0.3283, 0.964], ["Dy", 0.5086, 0.7064, 0.9304], ["Dy", 0.603, 0.1373, 0.6829], ["Dy", 0.3236, 0.3048, 0.6793], ["N", 0.0891, 0.3028, 0.7701], ["Dy", 0.9615, 0.4618, 0.792], ["O", 0.1965, 0.8556, 0.9624], ["Dy", 0.1463, 0.0146, 0.9251], ["O", 0.8264, 0.3047, 0.8272], ["Dy", 0.4094, 0.3602, 0.9377], ["O", 0.8493, 0.6648, 0.9636], ["O", 0.0752, 0.9184, 0.8074], ["O", 0.2206, 0.581, 0.796], ["N", 0.6148, 0.7777, 0.8774], ["Dy", 0.8284, 0.837, 0.6765], ["Al", 0.0097, 0.1678, 0.6595], ["O", 0.1876, 0.8878, 0.6889], ["Dy", 0.6719, 0.1907, 0.9298], ["Al", 0.6507, 0.622, 0.8807], ["Al", 0.9975, 0.6708, 0.7299], ["O", 0.4742, 0.5051, 0.6466], ["O", 0.0825, 0.173, 0.6946], ["Al", 0.2299, 0.7261, 0.821], ["O", 0.4911, 0.4452, 0.8641], ["N", 0.6612, 0.6021, 0.9201], ["Al", 0.5568, 0.827, 0.8427], ["O", 0.2728, 0.1632, 0.8473], ["O", 0.3127, 0.1545, 0.9638], ["Dy", 0.2929, 0.5334, 0.8703], ["O", 0.8947, 0.3104, 0.7004], ["O", 0.6927, 0.5977, 0.6962], ["N", 0.1266, 0.3342, 0.838], ["O", 0.0907, 0.1713, 0.8985], ["Dy", 0.2798, 0.9947, 0.7292], ["O", 0.5415, 0.1638, 0.8666], ["O", 0.789, 0.4264, 0.9089], ["Dy", 0.6149, 0.4742, 0.7375], ["Al", 0.8164, 0.7933, 0.9429], ["Dy", 0.3176, 0.0976, 0.8026], ["Al", 0.4863, 0.6772, 0.66], ["Dy", 0.182, 0.6885, 0.6768], ["O", 0.0151, 0.8378, 0.7406], ["Al", 0.7463, 0.5083, 0.9378], ["O", 0.4663, 0.0105, 0.6449], ["O", 0.9454, 0.5981, 0.6922], ["O", 0.041, 0.6352, 0.8295], ["Dy", 0.0599, 0.3652, 0.9305], ["Dy", 0.3746, 0.9355, 0.882], ["O", 0.9907, 0.9705, 0.9627], ["Al", 0.781, 0.5389, 0.6712], ["O", 0.1551, 0.8865, 0.8843], ["O", 0.2996, 0.1499, 0.6407], ["N", 0.5001, 0.9759, 0.7252], ["O", 0.8365, 0.1857, 0.9605], ["Al", 0.6803, 0.7776, 0.7789], ["O", 0.6877, 0.6174, 0.7753], ["O", 0.33, 0.6644, 0.6422], ["Al", 0.8307, 0.3574, 0.7328], ["O", 0.65, 0.294, 0.7207], ["O", 0.3613, 0.3833, 0.7908], ["Dy", 0.8267, 0.0022, 0.8916]]}, "structure_after_r2scan": {"lattice_angstrom": [[9.228, 5.328, 0.0], [-9.228, 5.328, 0.0], [0.0, 0.0, 45.121]], "sites_fractional": [["Si", 0.0057, 0.5013, 0.6063], ["Si", 0.1677, 0.8323, 0.6039], ["Si", 0.9977, 0.9985, 0.6064], ["Si", 0.1671, 0.3327, 0.6066], ["Si", 0.3323, 0.6671, 0.6064], ["Si", 0.3278, 0.1646, 0.6054], ["Si", 0.4965, 0.4996, 0.6092], ["Si", 0.666, 0.8321, 0.6095], ["Si", 0.4944, 0.0006, 0.6083], ["Si", 0.6757, 0.3373, 0.6123], ["Si", 0.8336, 0.6664, 0.607], ["Si", 0.834, 0.1645, 0.609], ["C", 0.1675, 0.6655, 0.592], ["C", 0.3332, 0.0018, 0.5917], ["C", 0.1637, 0.166, 0.5922], ["C", 0.3331, 0.4997, 0.5935], ["C", 0.4997, 0.8356, 0.5944], ["C", 0.5028, 0.3342, 0.5967], ["C", 0.6647, 0.6641, 0.5942], ["C", 0.8311, 0.9982, 0.5938], ["C", 0.6665, 0.1673, 0.5961], ["C", 0.8359, 0.5002, 0.5944], ["C", 0.999, 0.8329, 0.5931], ["C", 0.0001, 0.3323, 0.5933], ["Si", 0.1668, 0.6658, 0.5507], ["Si", 0.3339, 0.0005, 0.5508], ["Si", 0.1655, 0.1663, 0.5509], ["Si", 0.3334, 0.4999, 0.5516], ["Si", 0.5005, 0.8343, 0.5521], ["Si", 0.5018, 0.3342, 0.5527], ["Si", 0.6658, 0.6659, 0.5521], ["Si", 0.8323, 0.9996, 0.5519], ["Si", 0.6666, 0.1671, 0.5528], ["Si", 0.833, 0.4992, 0.552], ["Si", 0.9992, 0.8334, 0.5512], ["Si", 0.9999, 0.3328, 0.5516], ["C", 0.1667, 0.5, 0.5377], ["C", 0.3333, 0.8333, 0.5377], ["C", 0.1667, 1.0, 0.5377], ["C", 0.3333, 0.3333, 0.5377], ["C", 0.5, 0.6667, 0.5377], ["C", 0.5, 0.1667, 0.5377], ["C", 0.6667, 0.5, 0.5377], ["C", 0.8333, 0.8333, 0.5377], ["C", 0.6667, 1.0, 0.5377], ["C", 0.8333, 0.3333, 0.5377], ["C", 0.0, 0.6667, 0.5377], ["C", 0.0, 0.1667, 0.5377], ["Si", 0.1667, 0.5, 0.4957], ["Si", 0.3333, 0.8333, 0.4957], ["Si", 0.1667, 1.0, 0.4957], ["Si", 0.3333, 0.3333, 0.4957], ["Si", 0.5, 0.6667, 0.4957], ["Si", 0.5, 0.1667, 0.4957], ["Si", 0.6667, 0.5, 0.4957], ["Si", 0.8333, 0.8333, 0.4957], ["Si", 0.6667, 1.0, 0.4957], ["Si", 0.8333, 0.3333, 0.4957], ["Si", 0.0, 0.6667, 0.4957], ["Si", 0.0, 0.1667, 0.4957], ["C", 0.1667, 0.6667, 0.4818], ["C", 0.3333, 0.0, 0.4818], ["C", 0.1667, 0.1667, 0.4818], ["C", 0.3333, 0.5, 0.4818], ["C", 0.5, 0.8333, 0.4818], ["C", 0.5, 0.3333, 0.4818], ["C", 0.6667, 0.6667, 0.4818], ["C", 0.8333, 0.0, 0.4818], ["C", 0.6667, 0.1667, 0.4818], ["C", 0.8333, 0.5, 0.4818], ["C", 0.0, 0.8333, 0.4818], ["C", 0.0, 0.3333, 0.4818], ["Si", 0.1667, 0.6667, 0.4399], ["Si", 0.3333, 0.0, 0.4399], ["Si", 0.1667, 0.1667, 0.4399], ["Si", 0.3333, 0.5, 0.4399], ["Si", 0.5, 0.8333, 0.4399], ["Si", 0.5, 0.3333, 0.4399], ["Si", 0.6667, 0.6667, 0.4399], ["Si", 0.8333, 0.0, 0.4399], ["Si", 0.6667, 0.1667, 0.4399], ["Si", 0.8333, 0.5, 0.4399], ["Si", 0.0, 0.8333, 0.4399], ["Si", 0.0, 0.3333, 0.4399], ["C", 1.0, 0.5, 0.4261], ["C", 0.1667, 0.8333, 0.4261], ["C", 0.0, 0.0, 0.4261], ["C", 0.1667, 0.3333, 0.4261], ["C", 0.3333, 0.6667, 0.4261], ["C", 0.3333, 0.1667, 0.4261], ["C", 0.5, 0.5, 0.4261], ["C", 0.6667, 0.8333, 0.4261], ["C", 0.5, 1.0, 0.4261], ["C", 0.6667, 0.3333, 0.4261], ["C", 0.8333, 0.6667, 0.4261], ["C", 0.8333, 0.1667, 0.4261], ["Si", 1.0, 0.5, 0.3841], ["Si", 0.1667, 0.8333, 0.3841], ["Si", 0.0, 0.0, 0.3841], ["Si", 0.1667, 0.3333, 0.3841], ["Si", 0.3333, 0.6667, 0.3841], ["Si", 0.3333, 0.1667, 0.3841], ["Si", 0.5, 0.5, 0.3841], ["Si", 0.6667, 0.8333, 0.3841], ["Si", 0.5, 1.0, 0.3841], ["Si", 0.6667, 0.3333, 0.3841], ["Si", 0.8333, 0.6667, 0.3841], ["Si", 0.8333, 0.1667, 0.3841], ["C", 0.1667, 0.6667, 0.3702], ["C", 0.3333, 0.0, 0.3702], ["C", 0.1667, 0.1667, 0.3702], ["C", 0.3333, 0.5, 0.3702], ["C", 0.5, 0.8333, 0.3702], ["C", 0.5, 0.3333, 0.3702], ["C", 0.6667, 0.6667, 0.3702], ["C", 0.8333, 0.0, 0.3702], ["C", 0.6667, 0.1667, 0.3702], ["C", 0.8333, 0.5, 0.3702], ["C", 0.0, 0.8333, 0.3702], ["C", 0.0, 0.3333, 0.3702], ["H", 0.1667, 0.6667, 0.3465], ["H", 0.3333, 0.0, 0.3465], ["H", 0.1667, 0.1667, 0.3465], ["H", 0.3333, 0.5, 0.3465], ["H", 0.5, 0.8333, 0.3465], ["H", 0.5, 0.3333, 0.3465], ["H", 0.6667, 0.6667, 0.3465], ["H", 0.8333, 0.0, 0.3465], ["H", 0.6667, 0.1667, 0.3465], ["H", 0.8333, 0.5, 0.3465], ["H", 0.0, 0.8333, 0.3465], ["H", 0.0, 0.3333, 0.3465], ["Si", 0.0012, 0.4969, 0.9979], ["Si", 0.1644, 0.8315, 0.0], ["Si", 0.9988, 0.9962, 0.9988], ["Si", 0.1688, 0.3303, 0.9997], ["Si", 0.3304, 0.6638, 0.0009], ["Si", 0.3291, 0.166, 0.9993], ["Si", 0.5, 0.5071, 0.0018], ["Si", 0.6763, 0.8366, 0.9971], ["Si", 0.5017, 0.0001, 0.0073], ["Si", 0.6592, 0.3362, 0.9973], ["Si", 0.8355, 0.6625, 0.0011], ["Si", 0.8362, 0.1696, 0.9971], ["C", 0.1653, 0.6664, 0.0136], ["C", 0.333, 0.9995, 0.0136], ["C", 0.1639, 0.1623, 0.014], ["C", 0.3303, 0.5003, 0.015], ["C", 0.5029, 0.8321, 0.013], ["C", 0.4953, 0.3339, 0.0137], ["C", 0.6716, 0.6695, 0.0144], ["C", 0.8358, 0.0038, 0.0127], ["C", 0.6677, 0.1697, 0.0122], ["C", 0.8329, 0.4955, 0.0132], ["C", 0.0006, 0.8318, 0.014], ["C", 0.0013, 0.3321, 0.013], ["Si", 0.1653, 0.6656, 0.0555], ["Si", 0.3327, 0.0, 0.0564], ["Si", 0.1656, 0.1661, 0.0555], ["Si", 0.3317, 0.4995, 0.0561], ["Si", 0.5011, 0.8327, 0.0561], ["Si", 0.4991, 0.3338, 0.0553], ["Si", 0.6683, 0.6676, 0.0556], ["Si", 0.8345, 0.0011, 0.0548], ["Si", 0.6678, 0.168, 0.0557], ["Si", 0.8329, 0.4988, 0.0551], ["Si", 0.9999, 0.8327, 0.0557], ["Si", 0.0003, 0.3326, 0.0549], ["C", 0.1667, 0.5, 0.0696], ["C", 0.3333, 0.8333, 0.0696], ["C", 0.1667, 1.0, 0.0696], ["C", 0.3333, 0.3333, 0.0696], ["C", 0.5, 0.6667, 0.0696], ["C", 0.5, 0.1667, 0.0696], ["C", 0.6667, 0.5, 0.0696], ["C", 0.8333, 0.8333, 0.0696], ["C", 0.6667, 1.0, 0.0696], ["C", 0.8333, 0.3333, 0.0696], ["C", 0.0, 0.6667, 0.0696], ["C", 0.0, 0.1667, 0.0696], ["Si", 0.1667, 0.5, 0.1116], ["Si", 0.3333, 0.8333, 0.1116], ["Si", 0.1667, 1.0, 0.1116], ["Si", 0.3333, 0.3333, 0.1116], ["Si", 0.5, 0.6667, 0.1116], ["Si", 0.5, 0.1667, 0.1116], ["Si", 0.6667, 0.5, 0.1116], ["Si", 0.8333, 0.8333, 0.1116], ["Si", 0.6667, 1.0, 0.1116], ["Si", 0.8333, 0.3333, 0.1116], ["Si", 0.0, 0.6667, 0.1116], ["Si", 0.0, 0.1667, 0.1116], ["C", 0.1667, 0.6667, 0.1256], ["C", 0.3333, 0.0, 0.1256], ["C", 0.1667, 0.1667, 0.1256], ["C", 0.3333, 0.5, 0.1256], ["C", 0.5, 0.8333, 0.1256], ["C", 0.5, 0.3333, 0.1256], ["C", 0.6667, 0.6667, 0.1256], ["C", 0.8333, 0.0, 0.1256], ["C", 0.6667, 0.1667, 0.1256], ["C", 0.8333, 0.5, 0.1256], ["C", 0.0, 0.8333, 0.1256], ["C", 0.0, 0.3333, 0.1256], ["Si", 0.1667, 0.6667, 0.1674], ["Si", 0.3333, 0.0, 0.1674], ["Si", 0.1667, 0.1667, 0.1674], ["Si", 0.3333, 0.5, 0.1674], ["Si", 0.5, 0.8333, 0.1674], ["Si", 0.5, 0.3333, 0.1674], ["Si", 0.6667, 0.6667, 0.1674], ["Si", 0.8333, 0.0, 0.1674], ["Si", 0.6667, 0.1667, 0.1674], ["Si", 0.8333, 0.5, 0.1674], ["Si", 0.0, 0.8333, 0.1674], ["Si", 0.0, 0.3333, 0.1674], ["C", 1.0, 0.5, 0.1812], ["C", 0.1667, 0.8333, 0.1812], ["C", 0.0, 0.0, 0.1812], ["C", 0.1667, 0.3333, 0.1812], ["C", 0.3333, 0.6667, 0.1812], ["C", 0.3333, 0.1667, 0.1812], ["C", 0.5, 0.5, 0.1812], ["C", 0.6667, 0.8333, 0.1812], ["C", 0.5, 1.0, 0.1812], ["C", 0.6667, 0.3333, 0.1812], ["C", 0.8333, 0.6667, 0.1812], ["C", 0.8333, 0.1667, 0.1812], ["Si", 1.0, 0.5, 0.2232], ["Si", 0.1667, 0.8333, 0.2232], ["Si", 0.0, 0.0, 0.2232], ["Si", 0.1667, 0.3333, 0.2232], ["Si", 0.3333, 0.6667, 0.2232], ["Si", 0.3333, 0.1667, 0.2232], ["Si", 0.5, 0.5, 0.2232], ["Si", 0.6667, 0.8333, 0.2232], ["Si", 0.5, 1.0, 0.2232], ["Si", 0.6667, 0.3333, 0.2232], ["Si", 0.8333, 0.6667, 0.2232], ["Si", 0.8333, 0.1667, 0.2232], ["C", 0.1667, 0.6667, 0.2372], ["C", 0.3333, 0.0, 0.2372], ["C", 0.1667, 0.1667, 0.2372], ["C", 0.3333, 0.5, 0.2372], ["C", 0.5, 0.8333, 0.2372], ["C", 0.5, 0.3333, 0.2372], ["C", 0.6667, 0.6667, 0.2372], ["C", 0.8333, 0.0, 0.2372], ["C", 0.6667, 0.1667, 0.2372], ["C", 0.8333, 0.5, 0.2372], ["C", 0.0, 0.8333, 0.2372], ["C", 0.0, 0.3333, 0.2372], ["H", 0.1667, 0.6667, 0.2609], ["H", 0.3333, 0.0, 0.2609], ["H", 0.1667, 0.1667, 0.2609], ["H", 0.3333, 0.5, 0.2609], ["H", 0.5, 0.8333, 0.2609], ["H", 0.5, 0.3333, 0.2609], ["H", 0.6667, 0.6667, 0.2609], ["H", 0.8333, 0.0, 0.2609], ["H", 0.6667, 0.1667, 0.2609], ["H", 0.8333, 0.5, 0.2609], ["H", 0.0, 0.8333, 0.2609], ["H", 0.0, 0.3333, 0.2609], ["O", 0.8528, 0.2141, 0.8976], ["O", 0.6664, 0.0163, 0.8311], ["O", 0.1821, 0.0905, 0.761], ["O", 0.4919, 0.5292, 0.967], ["O", 0.3907, 0.1809, 0.9054], ["Al", 0.5843, 0.8505, 0.7179], ["O", 0.1861, 0.7038, 0.7277], ["O", 0.0225, 0.5031, 0.6433], ["N", 0.7894, 0.1985, 0.7607], ["O", 0.3266, 0.4859, 0.9136], ["O", 0.3997, 0.1385, 0.6902], ["Dy", 0.9333, 0.1364, 0.735], ["Dy", 0.9046, 0.1287, 0.8121], ["Al", 0.2978, 0.0011, 0.6606], ["N", 0.4649, 0.9273, 0.9249], ["Al", 0.887, 0.3492, 0.6624], ["Al", 0.6518, 0.1781, 0.8336], ["O", 0.1661, 0.3164, 0.6434], ["O", 0.0134, 0.4957, 0.9623], ["N", 0.6592, 0.8172, 0.647], ["Dy", 0.5976, 0.4921, 0.8178], ["N", 0.6413, 0.3391, 0.9602], ["O", 0.7693, 0.9428, 0.7089], ["Al", 0.4514, 0.2534, 0.8701], ["N", 0.3701, 0.7671, 0.8498], ["Dy", 0.9987, 0.8112, 0.8513], ["Dy", 0.3489, 0.731, 0.7591], ["N", 0.8892, 0.512, 0.7539], ["O", 0.4558, 0.1494, 0.7621], ["Al", 0.5987, 0.1298, 0.7496], ["O", 0.3745, 0.3606, 0.7276], ["O", 0.5614, 0.2635, 0.817], ["N", 0.6918, 0.8383, 0.9602], ["O", 0.7799, 0.6164, 0.8524], ["O", 0.3347, 0.6814, 0.9642], ["Al", 0.3179, 0.8202, 0.9483], ["O", 0.9627, 0.0223, 0.8486], ["O", 0.9177, 0.8692, 0.9099], ["O", 0.4539, 0.6995, 0.6969], ["N", 0.8521, 0.1761, 0.6472], ["O", 0.991, 0.0022, 0.6435], ["Dy", 0.9054, 0.4249, 0.872], ["Al", 0.139, 0.1778, 0.86], ["Al", 0.022, 0.9223, 0.7733], ["O", 0.8384, 0.6695, 0.6435], ["O", 0.3122, 0.8616, 0.7912], ["Al", 0.2207, 0.397, 0.8033], ["O", 0.1849, 0.8344, 0.6393], ["O", 0.5967, 0.7267, 0.8142], ["O", 0.5684, 0.7679, 0.753], ["N", 0.7141, 0.3554, 0.6518], ["O", 0.1048, 0.5119, 0.8923], ["O", 0.8624, 0.9388, 0.777], ["Al", 0.2587, 0.2834, 0.7583], ["O", 0.1827, 0.3251, 0.9639], ["Dy", 0.5155, 0.7021, 0.9302], ["Dy", 0.6051, 0.1314, 0.6831], ["Dy", 0.3256, 0.3001, 0.6796], ["N", 0.0948, 0.2937, 0.772], ["Dy", 0.974, 0.4528, 0.792], ["O", 0.1818, 0.8432, 0.963], ["Dy", 0.1506, 0.0119, 0.9254], ["O", 0.839, 0.2987, 0.8275], ["Dy", 0.4054, 0.3553, 0.9364], ["O", 0.8473, 0.6612, 0.964], ["O", 0.0866, 0.9135, 0.8079], ["O", 0.2337, 0.5745, 0.7965], ["N", 0.6263, 0.7792, 0.8781], ["Dy", 0.8304, 0.8327, 0.6758], ["Al", 0.0113, 0.1663, 0.6599], ["O", 0.1855, 0.8863, 0.6889], ["Dy", 0.6706, 0.1897, 0.9288], ["Al", 0.6578, 0.6196, 0.8806], ["Al", 0.0001, 0.6616, 0.7303], ["O", 0.4752, 0.5017, 0.6466], ["O", 0.0877, 0.1728, 0.6947], ["Al", 0.2409, 0.7234, 0.8201], ["O", 0.5021, 0.4409, 0.8643], ["N", 0.6627, 0.5983, 0.92], ["Al", 0.5646, 0.8225, 0.8432], ["O", 0.2886, 0.1529, 0.8485], ["O", 0.3119, 0.1522, 0.9636], ["Dy", 0.2885, 0.5307, 0.8703], ["O", 0.8979, 0.3043, 0.7005], ["O", 0.6931, 0.591, 0.6965], ["N", 0.1419, 0.3286, 0.8391], ["O", 0.1057, 0.1666, 0.8987], ["Dy", 0.2833, 0.982, 0.7298], ["O", 0.5687, 0.1701, 0.8683], ["O", 0.7903, 0.4216, 0.9098], ["Dy", 0.6152, 0.4651, 0.7374], ["Al", 0.8227, 0.7953, 0.9437], ["Dy", 0.3268, 0.0908, 0.8023], ["Al", 0.4882, 0.6724, 0.6606], ["Dy", 0.1768, 0.6856, 0.6761], ["O", 0.022, 0.8286, 0.7417], ["Al", 0.7455, 0.5049, 0.9383], ["O", 0.4673, 0.0078, 0.645], ["O", 0.9442, 0.59, 0.6925], ["O", 0.0519, 0.6313, 0.8291], ["Dy", 0.055, 0.3625, 0.9314], ["Dy", 0.3831, 0.9434, 0.8817], ["O", 0.9911, 0.9669, 0.963], ["Al", 0.781, 0.5337, 0.6712], ["O", 0.1611, 0.8792, 0.8859], ["O", 0.3013, 0.1474, 0.6413], ["N", 0.5051, 0.9684, 0.7247], ["O", 0.8335, 0.185, 0.9608], ["Al", 0.686, 0.7694, 0.7799], ["O", 0.6915, 0.6085, 0.7754], ["O", 0.3329, 0.6639, 0.643], ["Al", 0.8346, 0.3497, 0.7332], ["O", 0.6546, 0.288, 0.7211], ["O", 0.3689, 0.3699, 0.7914], ["Dy", 0.8398, 0.0011, 0.8903]]}, "definitions": "The barrier for holes is the channel's valence edge less the insulator's, and that for electrons is the insulator's conduction edge less the channel's. By our own rule, the glass's valence edge passes over one filled level for every 20 anions, which in oxides usually puts it 0.2 to 0.7 eV under the highest, and with nitrogen can put it further. Its conduction edge passes over up to as many empty levels that are spread over fewer than ten atoms.", "run_times": ["r²SCAN and HSE06 on the channel's crystal in our DFT code (8 atoms): 8 s on 16 vCPUs (Intel Xeon).", "melt, quench and vibrations of the glass with PET-MAD, 6 runs (109 atoms): 1,668 to 1,944 s each on 4 vCPUs (AMD EPYC).", "r²SCAN relaxation of the glass in our DFT code, 6 runs (109 atoms): 128 to 731 s each on 16 vCPUs (AMD EPYC, Intel Xeon).", "levels of the glass in our DFT code, once with HSE06 and twice with dielectric-dependent PBE0, 6 runs (109 atoms): 187 to 543 s each on 16 vCPUs (AMD EPYC, Intel Xeon).", "melt and quench of the insulator on the channel with PET-MAD, 10 runs (283 atoms): 1,103 to 1,355 s each on 16 vCPUs (AMD EPYC).", "r²SCAN relaxation of the stack in our DFT code, 10 runs (379 atoms): 196 to 485 s each on 16 vCPUs (AMD EPYC, Intel Xeon)."]}